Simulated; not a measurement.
{"what": "The passage of one Sc atom through monolayer 1T-TiS₂ with no defect.", "series": ["Metals through monolayer 1T-TiS₂ with no defect (the metal changes)", "Sc through openings in monolayer 1T-TiS₂ (the opening changes)", "Sc through sheets with no defect (the sheet changes)"], "method": "Plane-wave PAW DFT in our DFT code, with a smooth cutoff about 360 eV, Gaussian smearing of 0.05 eV, a dipole correction and a search for lower electronic states at each minimum and top. Structures, and every value that names no other method, are from r²SCAN+rVV10 on a shifted 2×2 k-mesh, at its own lattice constant. The values of HSE06+rVV10, rev-vdW-DF2, RPBE are single points at those structures, and not their own minima or saddles. HSE06's rVV10 has our DFT code's own fitted damping. RPBE has no dispersion. Each value under energies includes the change that r²SCAN+rVV10 gave on a shifted 4×4 k-mesh. The periodic cell is neutral, with one guest, and the sheet free-standing, with no substrate, metal film or field. Energies are static, with no zero-point or thermal terms, and with collinear spin and no spin–orbit coupling.", "search": "The learned potential PET-MAD-S 1.6 proposed the structures: it dropped the atom on up to ten spots of each face (or of one, where they're alike) and put it at 16 random places in the sheet, all within 2.3 Å of the cell's middle, and relaxed 10 ways through, of which 2 had their minima relaxed in DFT. The minima and tops given here were then relaxed in r²SCAN+rVV10, with every atom free and the cell fixed, the tops by a climbing elastic band. The atom was also dropped on any of the usual sites that those lacked in r²SCAN+rVV10 itself. The path is the lowest over all those hops, which may be joined through copies by symmetry. Hops that looked far lower than the highest weren't climbed. No path was tried on which the atom stays behind in place of one of the sheet's, so a lower route may exist.", "lab_check": "The barriers are unchecked, as we found no measured one for a metal's passage through a known opening. Against related measurements, mostly on supported sheets or bulk crystals, r²SCAN+rVV10 missed two of our marks. Taking a top under the free atom's energy plus 0.3 eV as passable, it gave 4 of 5 reported outcomes (3 of them inferred with DFT's help), but not the only one that was blocked, Au at bilayer silica. For K on graphene it gave a binding 46% (0.46 eV) stronger, and a height just over 7% lower, than those on graphite, against marks of 25% and 7%. It met our marks on 6 bond lengths in graphene's holes (1.2% off on average; 4 are EXAFS fits of N-doped carbon powders) and on adatoms' sites and magnetism (5 of 6 right, but not Co's site).", "known_errors": "The search can miss a lower path or minimum. A second one, with other random starts and twice the effort, moved 5 of 58 random cases' barriers by over 0.1 eV: one down by 0.4 eV (53%), and four up by 8 to 14%. Another learned potential led DFT to a barrier over 0.1 eV lower in 2 of 27 (by 4 to 5%), and to such a deeper minimum in 1 of 28 (by 7% of its binding). Cells about twice as large moved 10 barriers by 0.05 eV on average (1.5% of their mean, but 45% of the smallest), and their binding energies by up to 7%, though the cases that depend most on the k-mesh weren't among them. In 4 cases VASP, on the same structures, differed by up to 0.02 eV in the barrier (at most 8%) and up to 0.13 eV in the binding energy (29% of that one).", "definitions": "A minimum counts if the guest has pulled none of the sheet's atoms from its place, or else only where no other was found. A landing is the lowest such one that an atom dropped from that side relaxed into, which can lie within the sheet, or at which the proposed paths stopped at over 1.9 Å from the middle on that side, if the way from there has the same top. A barrier is the path's top over that landing, so it leaves out the energy to get away again afterwards. The binding energy is the free atom's and the empty sheet's, less that of the deepest minimum that counts, which needn't lie on the path. A height is over the sheet's middle plane, as that lies about the atom. The solid metal is hcp Sc.", "empty_sheet": {"cell": "Ti16S32", "unstrained_lattice_constant_A": 3.411, "faces_are_alike": true, "widest_straight_channel_radius_to_the_nuclei_A": 1.14, "cell_moment_muB": {"r²SCAN+rVV10": 0.0, "HSE06+rVV10": 0.0, "rev-vdW-DF2": 0.0, "RPBE": 0.0}, "work_function_of_the_upper_face_eV": 5.98}, "free_atom_moment_muB": {"r²SCAN+rVV10": 1.0, "HSE06+rVV10": 1.0, "rev-vdW-DF2": 1.0, "RPBE": 1.0}, "energies": {"barrier_from_above_eV": {"r²SCAN+rVV10": 2.77, "HSE06+rVV10": 2.46, "rev-vdW-DF2": 2.59, "RPBE": 2.53}, "binding_energy_eV": {"r²SCAN+rVV10": 6.17, "HSE06+rVV10": 5.47, "rev-vdW-DF2": 6.1, "RPBE": 5.55}, "top_over_the_free_atom_eV": {"r²SCAN+rVV10": -3.4, "HSE06+rVV10": -3.02, "rev-vdW-DF2": -3.51, "RPBE": -3.02}, "deepest_minimum_over_the_solid_metal_eV": {"r²SCAN+rVV10": -1.98}, "top_over_the_solid_metal_eV": {"r²SCAN+rVV10": 0.79}}, "agreement": {"barrier_from_above": "The 4 functionals span 0.31 eV (11% of r²SCAN+rVV10's value), and agree on the sign.", "binding_energy": "The 4 functionals span 0.70 eV (11% of r²SCAN+rVV10's value), and agree on the sign.", "top_over_the_free_atom": "The 4 functionals span 0.49 eV (14% of r²SCAN+rVV10's value), and agree on the sign."}, "rates": {"about": "log₁₀ of the passages a second of an atom at the upper landing, by Arrhenius's law with an assumed, and not calculated, attempt frequency of 10¹³ per second. It leaves out getting away on the far side, and the atom's leaving by easier ways.", "at_100_C": {"r²SCAN+rVV10": -24.4, "HSE06+rVV10": -20.2, "rev-vdW-DF2": -22.0, "RPBE": -21.2, "spread_in_decades": 4.2}, "at_400_C": {"r²SCAN+rVV10": -7.7, "HSE06+rVV10": -5.4, "rev-vdW-DF2": -6.4, "RPBE": -5.9, "spread_in_decades": 2.3}}, "landing_from_above": {"height_A": 2.56, "nearest_neighbours_A": {"S": [2.32, 2.33, 2.33], "Ti": [3.39, 3.39, 3.39]}, "guest_hirshfeld_moment_muB": 0.05, "guest_bader_charge_e": 1.73, "largest_move_of_a_sheet_atom_A": 0.18, "cell_moment_muB": {"r²SCAN+rVV10": 2.03, "HSE06+rVV10": 2.0, "rev-vdW-DF2": 1.87, "RPBE": 1.97}, "about_the_moments": "On the finer k-mesh r²SCAN+rVV10 gives the cell 0.51 μB, so these moments, and the splitting of any levels, come partly from the coarser one.", "work_function_of_the_upper_face_eV": 4.54}, "top_of_the_path": {"height_A": 0.0, "nearest_neighbours_A": {"S": [2.47, 2.47, 2.63, 2.63, 2.68, 2.69], "Ti": [2.62, 2.62, 3.11, 3.11]}, "guest_hirshfeld_moment_muB": 0.29, "guest_bader_charge_e": 1.62, "sheet_bonds_opened": ["S–Ti from 2.45 to 4.42 Å", "S–Ti from 2.39 to 4.41 Å"], "largest_move_of_a_sheet_atom_A": 1.23, "cell_moment_muB": {"r²SCAN+rVV10": 2.17, "HSE06+rVV10": 2.0, "rev-vdW-DF2": 1.89, "RPBE": 2.06}, "about_the_moments": "On the finer k-mesh r²SCAN+rVV10 gives the cell 2.49 μB, so these moments, and the splitting of any levels, come partly from the coarser one.", "work_function_of_the_upper_face_eV": 5.64, "energy_of_bending_the_sheet_alone_eV": 4.56}, "path": {"about": "From above to below, in r²SCAN+rVV10, without the finer mesh. Energies count from the landing from above, and the images' include the smearing's entropy.", "steps": [{"minimum_eV": 0.0, "height_A": 2.56, "nearest_neighbours_A": {"S": [2.32, 2.33, 2.33], "Ti": [3.39, 3.39, 3.39]}}, {"hop": "climbed", "top_eV": 2.78, "images_height_A": [2.56, 1.63, 1.96, 1.79, 1.32, 0.0, -1.17, -1.71, -2.56], "images_eV": [0.0, 1.01, 0.72, 0.87, 2.29, 2.77, 2.46, 1.04, 0.0], "images_cell_moment_muB": [2.0, 3.0, 2.3, 2.6, 3.0, 2.2, 2.9, 2.4, 2.0], "its_dips_relaxed": [{"minimum_eV": 0.0, "height_A": 2.56, "nearest_neighbours_A": {"S": [2.32, 2.33, 2.33], "Ti": [3.38, 3.38, 3.38]}}]}, {"minimum_eV": 0.0, "height_A": -2.56, "nearest_neighbours_A": {"S": [2.32, 2.33, 2.33], "Ti": [3.39, 3.39, 3.39]}}]}, "structures": {"about": "Cartesian positions in Å, from r²SCAN+rVV10, of the guest and of 24 of the sheet's atoms about its way.", "cell": [[13.645, 0.0, 0.0], [-6.822, 11.817, 0.0], [0.0, 0.0, 17.0]], "empty": ["Ti -0.84 1.50 0.00", "S 0.86 0.50 1.41", "S -0.86 -0.50 -1.41", "Ti -2.57 4.41 0.00", "S -0.86 3.44 1.41", "S -2.55 2.47 -1.41", "Ti 0.84 -1.50 0.00", "S 2.55 -2.47 1.41", "S 0.86 -3.44 -1.41", "Ti 2.54 1.45 0.00", "S 4.26 0.49 1.41", "S 2.56 -0.49 -1.41", "Ti 0.87 4.46 0.00", "S 2.56 3.45 1.41", "S 0.85 2.45 -1.41", "S -4.27 -2.47 1.41", "Ti -4.28 1.45 0.00", "S -2.56 0.49 1.41", "S -4.26 -0.49 -1.41", "S -4.26 3.45 1.41", "Ti -0.87 -4.46 0.00", "Ti -2.54 -1.45 0.00", "S -0.85 -2.45 1.41", "S -2.56 -3.45 -1.41"], "landing_from_above": ["Sc -0.86 -0.49 2.58", "Ti -0.86 1.58 -0.10", "S 0.91 0.52 1.46", "S -0.85 -0.49 -1.35", "Ti -2.58 4.46 0.00", "S -0.85 3.45 1.40", "S -2.58 2.47 -1.40", "Ti 0.95 -1.53 -0.09", "S 2.56 -2.46 1.41", "S 0.85 -3.47 -1.41", "Ti 2.69 1.54 -0.01", "S 4.27 0.49 1.44", "S 2.58 -0.48 -1.41", "Ti 0.86 4.46 -0.01", "S 2.56 3.45 1.42", "S 0.88 2.46 -1.40", "S -4.26 -2.46 1.40", "Ti -4.41 1.56 -0.02", "S -2.62 0.53 1.46", "S -4.28 -0.47 -1.41", "S -4.27 3.46 1.43", "Ti -0.84 -4.58 -0.01", "Ti -2.65 -1.53 -0.10", "S -0.85 -2.53 1.46", "S -2.55 -3.47 -1.40"], "top_of_the_path": ["Sc -1.71 0.00 0.00", "Ti -0.33 2.01 -0.96", "S 0.73 0.65 0.74", "S -0.46 -0.23 -2.11", "Ti -2.54 4.41 -0.02", "S -0.68 3.31 1.03", "S -2.69 2.20 -1.19", "Ti 1.01 -1.38 -0.65", "S 2.45 -2.35 1.13", "S 0.79 -3.55 -1.59", "Ti 2.77 1.58 -0.28", "S 4.10 0.49 1.30", "S 2.84 -0.43 -1.76", "Ti 0.98 4.59 -0.18", "S 2.57 3.42 1.25", "S 1.41 2.84 -2.02", "S -4.82 -2.84 2.02", "Ti -4.42 1.38 0.65", "S -2.96 0.23 2.11", "S -4.14 -0.65 -0.74", "S -4.20 3.55 1.59", "Ti -0.87 -4.41 0.02", "Ti -3.08 -2.01 0.96", "S -0.72 -2.20 1.19", "S -2.73 -3.31 -1.03"]}, "run_times": ["relaxation with r²SCAN+rVV10 in our DFT code (3 atoms): 6 s on 8 vCPUs (AMD EPYC).", "starting structures, relaxed by the learned potential PET-MAD-S 1.6 (48 atoms): 31 s on 4 vCPUs (AMD EPYC).", "r²SCAN+rVV10 relaxations in our DFT code, with searches for lower electronic states, 10 runs (48 to 49 atoms): 81 to 728 s each on 16 vCPUs (AMD EPYC, Intel Xeon).", "a search for resting places and paths, by the learned potential PET-MAD-S 1.6 (49 atoms): 1,188 s on 8 vCPUs (AMD EPYC).", "r²SCAN+rVV10 climbing elastic band in our DFT code, with a search for lower electronic states at its top, 2 runs (49 atoms): 1,788 to 4,882 s each on 16 vCPUs (Intel Xeon).", "single points in our DFT code, with searches for lower electronic states, by r²SCAN+rVV10, rev-vdW-DF2, RPBE, 4 runs (1 to 49 atoms): 71 to 991 s each on 16 vCPUs (AMD EPYC, Intel Xeon).", "HSE06+rVV10 single point in our DFT code, started from r²SCAN+rVV10's, with searches for lower electronic states, 3 runs (1 to 49 atoms): 14 to 59 s each on one H100.", "single points in our DFT code, with searches for lower electronic states, by r²SCAN+rVV10 (48 atoms): 110 s on 16 vCPUs (AMD EPYC).", "HSE06+rVV10 single point in our DFT code, started from r²SCAN+rVV10's, with searches for lower electronic states (48 atoms): 27 s on one H200.", "r²SCAN+rVV10 relaxation of the solid metal in our DFT code (2 atoms): 19 s on 8 vCPUs (AMD EPYC)."]}